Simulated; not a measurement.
{"material": "Ruddlesden–Popper Sr₅Ti₄O₁₃ with 1 La for Sr and 1 Al for Ti in 2 formula units, in the lowest arrangement found, stress-free", "wanted": "its permittivity, soft modes and gap, as a capacitor's dielectric", "series": ["Ruddlesden–Popper Sr₅Ti₄O₁₃ with n times 1 La for Sr and 1 Al for Ti, in the lowest arrangement found, stress-free: the share changes", "Ruddlesden–Popper Sr₅Ti₄O₁₃ with 1 La for Sr and 1 M for Ti in 2 formula units, in the lowest arrangement found, stress-free: M changes", "Ruddlesden–Popper Sr₅Ti₄O₁₃ with 1 La for Sr in 2 formula units, made neutral, in the lowest arrangement found, stress-free: what makes it neutral changes"], "method": "Plane-wave PAW DFT in VASP 6.6.1 (a patched build, r10), at 0 K and without spin, in a neutral periodic cell, Sr₉LaTi₇AlO₂₆. It has a cutoff of 600 eV, mostly the GW potentials, a correction for Pulay stress, and 16 k-points, moved a quarter of a step off Γ. The learned potential PET-MAD relaxed all 20 distinct arrangements of the added and missing atoms. It then searched for distortions from 194 shaken starts, and PBEsol relaxed its lowest 6 minima and went on from the lowest. The arrangements had two searches, of which the second and longer favoured symmetric ones, and replaced the first only if PBEsol put it 3 meV per formula unit lower. As the cell repeats, its added La and Al atoms form endless rows of sites under 4 Å apart. Each functional relaxed the atoms and the lattice itself, and went on downhill wherever a vibration at Γ was unstable, alone or with a strain, whose stiffness was taken from the learned potential. So only distortions with this cell's period were tried. Force constants are by central differences: along all 129 directions in PBEsol, and along the soft and polar ones (29 in r²SCAN+rVV10 and 28 in the LDA) in the others, with PBEsol's between the rest. Optical permittivities and Born charges are by perturbation theory, which VASP doesn't have for meta-GGAs. So each permittivity that is labelled r²SCAN+rVV10 has that functional's structure and forces, but PBEsol's optical part and Born charges on that structure. For fields of 1 MV/cm, the atoms are relaxed at fixed strain under the field's forces on their zero-field Born charges, with the symmetry that the field leaves. Gaps are on a finer mesh through Γ. A hybrid's is for the r²SCAN+rVV10 structure, as PBEsol's gap there plus the hybrid's change from it on a coarse mesh. The dielectric-dependent hybrid is PBE0 with its share of exact exchange set to 1 over PBEsol's mean optical permittivity there.", "definitions": "Permittivities are relative and at fixed strain, for one domain with classical ions at 0 K, and have no part from moving walls, hopping defects or carriers. a, b and c are the conventional axes of the ideal Ruddlesden–Popper structure, as this cell deforms them. Where it shears them, values along a, b and c are along the three perpendicular directions that lie nearest to them. A mean is a third of the trace. A numerical range is for every force constant being 0.1 eV/Å² stiffer or softer, and a permittivity is given as over a value where a direction that carries a dipole is too flat to resolve. The permittivity between two fields is the change in electric displacement over the change in field, each applied to the relaxed cell. An axis's soft mode is the lowest transverse vibration that gives at least a tenth of the ions' permittivity along it, or else the one that gives most. Where several give about a tenth, a slight change in the forces can change which that is. A negative frequency is an imaginary one. A polar distortion is one that allows a polarisation which the ions on their ideal sites wouldn't, and may be only a dopant's off-centring. Shifts are from the nearest ideal sites, less the anions' mean shift. Their polarisation has no part from the electrons, and includes that of the atoms that move around a dopant or vacancy, which isn't ferroelectricity. Space groups hold within 0.012 Å, and coordinations are Hoppe's effective ones. A cell's framework is the bonds of the cations on Ti's sites, up to 1.3 times each one's mean length. The cell counts as its phase while it keeps most of the ideal framework's bonds, gains few others, and keeps roughly its shape, so it may be tilted, distorted, or rebuilt around a dopant.", "known_errors": ["Against measurements, where the first method is judged by marks that were set beforehand. In these checks alone, a cell with any polar distortion counts as having a 1/ε of 0, since none of the measured crystals is ferroelectric.", "1/ε of titanates and KTaO₃ at room temperature, in r²SCAN+rVV10, PBEsol and the LDA: 5 values are off by a mean 46%, 61% and 32%, or with signs −43%, −61% and −12% (mark 20%). That misses. Scored again afterwards, with each polar cell's own permittivity: 5 values are off by a mean 36%, 42% and 32%, or with signs −33%, −41% and −12%.", "1/ε of rutile, titanates and BaZrO₃ under 50 K, in r²SCAN+rVV10, PBEsol and the LDA: 6 values are off by a mean 32%, 49% and 31%, or with signs −27%, −49% and −2.7% (mark 20%). That misses.", "1/ε between undoped oxides or their axes, in r²SCAN+rVV10, PBEsol and the LDA: 20 changes are off by 23%, 24% and 26% of their mean size (mark 50%); the sign is right in 20, 20 and 20 of 20 (mark 80%). That passes. Scored again afterwards, with each polar cell's own permittivity: 20 changes are off by 24%, 26% and 26% of their mean size; the sign is right in 20, 19 and 20 of 20.", "1/ε with doping or alloying, in rutile, perovskites and MgO, where Al in rutile has only a sign, in r²SCAN+rVV10, PBEsol and the LDA: 7 changes are off by 132%, 122% and 136% of their mean size (mark 50%); the sign is right in 8, 5 and 7 of 10 (mark 80%). That misses. Scored again afterwards, with each polar cell's own permittivity: 7 changes are off by 62%, 72% and 63% of their mean size; the sign is right in 8, 6 and 7 of 10.", "Whether a crystal, alloy or strained film is ferroelectric when cold, in r²SCAN+rVV10, PBEsol and the LDA: it's right in 17, 15 and 17 of 19 (mark 80%). That passes.", "SrTiO₃'s permittivity between ±1 MV/cm at room temperature, from a fit that is probably extrapolated, and which of two directions in rutile a field lowers more, in r²SCAN+rVV10, PBEsol and the LDA: 1 value is off by 39%, 54% and 17%, or with signs 39%, 54% and 17% (mark 30%); the sign is right in 1, 1 and 1 of 1 (mark 100%). That misses.", "Undoped oxides' soft modes at room temperature, in r²SCAN+rVV10, PBEsol and the LDA: 11 values are off by a mean 17%, 27% and 15%, or with signs −14%, −27% and −9% (mark 15%). That misses.", "Undoped oxides' lattice constants at room temperature, in r²SCAN+rVV10, PBEsol and the LDA: 12 values are off by a mean 0.2%, 0.3% and 1.2%, or with signs −0.2%, −0.3% and −1.2% (mark 0.5%). That passes.", "Undoped oxides' optical permittivity, which for the first method is PBEsol's on its structure, in r²SCAN+rVV10, PBEsol and the LDA: 7 values are off by a mean 15%, 16% and 15%, or with signs 15%, 16% and 15% (mark 10%). That misses.", "Undoped oxides' gaps, mostly optical ones, in HSE06, the dielectric-dependent hybrid, r²SCAN+rVV10, PBEsol and the LDA: 18 values are off by a mean 8%, 6%, 29%, 42% and 40%, or with signs −2.6%, 3.0%, −29%, −42% and −40% (mark 10%); 11 changes are off by 38%, 20%, 38%, 48% and 43% of their mean size (mark 50%); the sign is right in 10, 11, 10, 9 and 10 of 11 (mark 80%). That passes.", "A ferroelectric cell's permittivity is that of one frozen domain. So a dopant or strain that makes it more polar can lower it here, and yet raise it at room temperature, by bringing the Curie point nearer. No such permittivity has a check against measurements.", "A finer k-mesh moved a soft mode's force constant by up to 0.1 eV/Å² in rutile, anatase and SrTiO₃, which is about 3% of a permittivity of 100, and 30% of one of 1,000. Equivalent axes can differ by as much. Four cases were repeated whole on finer meshes, which moved their gaps by under 1%.", "In the first 63 repeats in Quantum ESPRESSO, with other potentials, PBEsol's 1/ε differed by a median 3%. Soft crystals differed more: KTaO₃'s permittivity was about 330 here and 2,500 there, and BaO's 109 and 75.", "A doped cell is one arrangement, and not an average over them. So the arrangement, and the cell's shape, can decide the sign of a change, and of a trend with the share.", "The learned potential slightly favours polar forms. Of the first 135 cells that were searched again from another seed, two ended lower, by 1 and 4 meV per formula unit. "], "doubts": ["Some of these results are doubtful; see the notes after them."], "static_permittivity_along_a_b_c": {"r²SCAN+rVV10": [117, 221, 34.7], "PBEsol": [165, 228, 36.8], "LDA": [104, 163, 33.2]}, "mean_static_permittivity": {"r²SCAN+rVV10": 124, "PBEsol": 143, "LDA": 100}, "optical_permittivity_along_a_b_c": {"PBEsol on the r²SCAN+rVV10 structure": [5.59, 5.64, 5.42], "PBEsol": [5.57, 5.62, 5.42], "LDA": [5.59, 5.64, 5.44]}, "along b (the most polarisable axis in PBEsol)": {"static_permittivity's_numerical_range": {"r²SCAN+rVV10": [191, 269], "PBEsol": [195, 292], "LDA": [142, "no upper bound"]}, "permittivity_between_fields_of_±1_MV_per_cm": {"r²SCAN+rVV10": 114, "PBEsol": 135, "LDA": 106}, "polarisation_gained_in_each_field_uC_per_cm2": {"r²SCAN+rVV10": [9.98, 9.98], "PBEsol": [9.49, 14.31], "LDA": [9.29, 9.29]}, "energy_stored_in_each_field_J_per_cm3": {"r²SCAN+rVV10": [4.06, 4.06], "PBEsol": [4.02, 4.07], "LDA": [3.97, 3.97]}}, "soft_mode_along_a_b_c_per_cm": {"r²SCAN+rVV10": [110, 46, 183], "PBEsol": [40, 55, 278], "LDA": [138, 61, 186]}, "its_share_of_the_ions'_permittivity": {"r²SCAN+rVV10": [0.12, 0.11, 0.16], "PBEsol": [0.18, 0.28, 0.19], "LDA": [0.22, 0.15, 0.15]}, "the_cell's_lowest_and_highest_optical_vibration_per_cm": {"PBEsol": [26, 826]}, "gap_eV": {"r²SCAN+rVV10": 2.06, "PBEsol": 1.69, "LDA": 1.66, "HSE06": 3.18, "dielectric-dependent hybrid": 3.28}, "dielectric-dependent_hybrid's_share_of_exact_exchange": 0.18, "space_group": {"r²SCAN+rVV10": "C2, whose arrangement is itself polar", "PBEsol": "P1, with a polar distortion", "LDA": "C2, whose arrangement is itself polar"}, "a_b_c_A": {"r²SCAN+rVV10": [3.875, 3.874, 35.852], "PBEsol": [3.869, 3.869, 35.775], "LDA": [3.833, 3.832, 35.46]}, "angles_deg": {"r²SCAN+rVV10": [90.0, 90.0, 90.0], "PBEsol": [90.0, 90.0, 90.0], "LDA": [90.0, 90.0, 90.0]}, "volume_per_formula_unit_A3": {"r²SCAN+rVV10": 269.08, "PBEsol": 267.73, "LDA": 260.4}, "mean_polar_shift_of_Ti_along_a_b_c_A": {"r²SCAN+rVV10": [0.0, 0.0, 0.004], "PBEsol": [-0.001, 0.011, 0.004], "LDA": [0.0, 0.0, 0.003]}, "polarisation_of_the_ions'_shifts_by_formal_charges_uC_per_cm2": {"r²SCAN+rVV10": 1.2, "PBEsol": 2.0, "LDA": 1.1}, "mean_angle_at_the_anions_that_join_octahedra_deg": {"r²SCAN+rVV10": 175.3, "PBEsol": 174.0, "LDA": 174.4}, "saddles_that_it_left": {"PBEsol": ["C2, with a vibration of 22i per cm, for a gain of 0.10 meV per formula unit"]}, "what_explains_them_in_r²SCAN+rVV10": {"by_element": {"Sr": {"mean_bond_A": 2.698, "shortest_bond_A": 2.458, "coordination": 10.3, "largest_shift_A": 0.09, "mean_PBEsol_born_charge_along_a_b_c_e": [2.49, 2.47, 2.7]}, "La": {"mean_bond_A": 2.674, "shortest_bond_A": 2.571, "coordination": 11.1, "largest_shift_A": 0.13, "mean_PBEsol_born_charge_along_a_b_c_e": [4.12, 4.38, 4.03]}, "Ti": {"mean_bond_A": 1.949, "shortest_bond_A": 1.884, "coordination": 6.0, "largest_shift_A": 0.07, "mean_PBEsol_born_charge_along_a_b_c_e": [6.78, 6.89, 6.02]}, "Al": {"mean_bond_A": 1.918, "shortest_bond_A": 1.896, "coordination": 6.0, "largest_shift_A": 0.03, "mean_PBEsol_born_charge_along_a_b_c_e": [3.89, 3.84, 3.83]}, "O": {"largest_shift_A": 0.29, "mean_PBEsol_born_charge_along_a_b_c_e": [-3.0, -3.03, -2.86]}}, "framework's_bonds": {"ideal": 48, "lost": 0, "new": 0}, "valence_edge": {"over_the_mean_potential_at_the_oxygen_cores_eV": 122.25, "elements'_shares": {"O": 0.97}}, "conduction_edge": {"over_the_mean_potential_at_the_oxygen_cores_eV": 124.31, "elements'_shares": {"Ti": 0.95}}}, "changes": {"from": "Ruddlesden–Popper Sr₅Ti₄O₁₃, stress-free", "1000 over the mean static permittivity": {"r²SCAN+rVV10": 5.5, "PBEsol": 5.9, "LDA": 5.2, "methods_agree_on_the_sign": "yes"}, "the permittivity between fields of ±1 MV/cm along the most polarisable axis": {"r²SCAN+rVV10": -53.0, "PBEsol": -56.0, "LDA": -44.0, "methods_agree_on_the_sign": "yes"}, "the gap, in eV": {"r²SCAN+rVV10": -0.19, "PBEsol": -0.15, "LDA": -0.18, "HSE06": -0.2, "dielectric-dependent hybrid": -0.11, "methods_agree_on_the_sign": "yes"}}, "r²SCAN+rVV10_structure": {"cell_A": [[3.874, 3.873, 0.0], [3.876, -3.874, 0.0], [-1.937, -1.936, -17.926]], "fractional_positions": {"Sr": "0.2132 0.5000 0.4263; 0.1085 0.5000 0.2169; 0.9975 0.5000 0.9950; 0.7138 0.0000 0.4276; 0.2877 0.0000 0.5754; 0.6084 0.0000 0.2168; 0.3926 0.0000 0.7853; 0.7879 0.5000 0.5757; 0.8932 0.5000 0.7864", "La": "0.4965 0.0000 0.9930", "Ti": "0.3358 0.5000 0.6716; 0.4444 0.5000 0.8887; 0.1638 0.0000 0.3276; 0.8383 0.0000 0.6767; 0.0530 0.0000 0.1059; 0.6644 0.5000 0.3288; 0.5542 0.5000 0.1085", "Al": "0.9452 0.0000 0.8904", "O": "0.0892 0.2498 0.6751; 0.0872 0.7481 0.6751; 0.1911 0.2505 0.8935; 0.2040 0.7626 0.8941; 0.2818 0.5000 0.5635; 0.3918 0.5000 0.7836; 0.4084 0.2548 0.3256; 0.5879 0.2519 0.6751; 0.3398 0.2128 0.1052; 0.6901 0.2374 0.8941; 0.2181 0.0000 0.4362; 0.7823 0.0000 0.5647; 0.1080 0.0000 0.2161; 0.8923 0.0000 0.7846; 0.9993 0.0000 0.9987; 0.4175 0.7541 0.3258; 0.5858 0.7502 0.6751; 0.2718 0.7182 0.1072; 0.7023 0.7495 0.8935; 0.9171 0.7452 0.3256; 0.9083 0.2459 0.3258; 0.7653 0.7872 0.1052; 0.8354 0.2818 0.1072; 0.7183 0.5000 0.4365; 0.6081 0.5000 0.2162; 0.5002 0.5000 0.0004"}}, "notes_on_the_results": {"doubts": ["In the LDA a vibration that carries a dipole is so soft that the static permittivity along b (the most polarisable axis in PBEsol) is uncertain by more than 20%.", "The cell has a polar distortion in PBEsol but not in r²SCAN+rVV10 and the LDA, so their static permittivities may lie on opposite sides of a polar instability.", "In PBEsol a field of 1 MV/cm seems to switch the cell to another polarisation or form, which may even lie slightly lower, so the permittivity between the fields includes that jump, and may not be reversible.", "In r²SCAN+rVV10, PBEsol and the LDA the cell is polar, so its permittivity may be a frozen ferroelectric's, and far from that at room temperature.", "In the LDA a vibration is so flat that the space group, and the directions of any tilts or polarisation, aren't settled."]}, "run_times": ["a search with the learned potential PET-MAD (44 atoms): 281 s on 16 vCPUs (AMD EPYC).", "a search with the learned potential PET-MAD (44 atoms): 304 s on 32 vCPUs (Intel Xeon).", "PBEsol relaxation in VASP, 14 runs (44 atoms): 533 to 1,396 s each on 32 vCPUs (AMD EPYC, Intel Xeon).", "PBEsol forces on displaced atoms in VASP, 70 runs (44 atoms): 918 to 2,991 s each on 32 vCPUs (AMD EPYC, Intel Xeon).", "r²SCAN+rVV10 relaxation in VASP (44 atoms): 5,013 s on 32 vCPUs (AMD EPYC).", "PBEsol permittivity and Born charges by perturbation theory in VASP, 2 runs (44 atoms): 5,765 to 11,704 s each on 32 vCPUs (AMD EPYC).", "r²SCAN+rVV10 forces on displaced atoms in VASP, 23 runs (44 atoms): 918 to 2,195 s each on 32 vCPUs (AMD EPYC, Intel Xeon).", "r²SCAN+rVV10 relaxation under constant forces in VASP, 3 runs (44 atoms): 1,367 to 3,128 s each on 32 vCPUs (Intel Xeon).", "r²SCAN+rVV10 levels on a fine mesh in VASP (44 atoms): 671 s on 32 vCPUs (AMD EPYC).", "PBEsol relaxation under constant forces in VASP, 4 runs (44 atoms): 1,108 to 1,322 s each on 32 vCPUs (AMD EPYC).", "PBEsol levels on a fine mesh in VASP, 2 runs (44 atoms): 602 to 737 s each on 32 vCPUs (AMD EPYC).", "LDA relaxation in VASP, 2 runs (44 atoms): 1,221 to 1,224 s each on 32 vCPUs (AMD EPYC).", "LDA forces on displaced atoms in VASP, 8 runs (44 atoms): 691 to 2,653 s each on 32 vCPUs (AMD EPYC, Intel Xeon).", "LDA permittivity and Born charges by perturbation theory in VASP (44 atoms): 4,576 s on 32 vCPUs (AMD EPYC).", "LDA relaxation under constant forces in VASP, 2 runs (44 atoms): 1,244 to 1,284 s each on 32 vCPUs (AMD EPYC).", "LDA levels on a fine mesh in VASP (44 atoms): 492 s on 32 vCPUs (AMD EPYC).", "HSE06 single point in VASP (44 atoms): 2,269 s on 32 vCPUs (Intel Xeon).", "dielectric-dependent hybrid single point in VASP (44 atoms): 2,277 s on 32 vCPUs (AMD EPYC)."]}